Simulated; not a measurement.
{"formula": "C18H22CuN4O8S2", "space_group": "P-1", "property": "band gap and magnetic moments under pressure", "method": {"name": "r²SCAN+rVV10, from cells of slightly less and more volume with the shape and atoms relaxed, at 0 K", "program": "dft", "known_error": "In our tests of r²SCAN on nine mostly stiff crystals without moments, the gap's dE/d ln V was on average 1.0 eV from the measured one and its dE/dP 7 meV per GPa, though a soft crystal's error per GPa can be many times that, and those tests say nothing of a magnet's slopes."}, "notes": ["Its molecules, chains or layers are only weakly bound to one another, so the modulus, and any slope per GPa, is rough.", "The remaining notes are on the crystal's structure and ground state.", "Without a U, the gap in r²SCAN+rVV10 of a compound with moments on an open d shell can be several times too narrow.", "r²SCAN+rVV10 can choose the wrong magnetic order, or give one to a crystal that really has none."], "caution": "The crystal's structure or ground state is in some doubt; see the notes after the results.", "structure": {"cell": {"a": 5.924, "b": 8.17, "c": 10.796, "alpha": 78.43, "beta": 79.16, "gamma": 73.63}, "sites": [["N", "2i", 0.0784, 0.0991, 0.1359], ["N", "2i", 0.2399, 0.772, 0.0343], ["H", "2i", -0.0032, 0.0422, 0.2188], ["H", "2i", 0.0374, 0.6541, 0.8018], ["H", "2i", 0.0392, 0.8693, 0.6013], ["H", "2i", 0.088, 0.344, 0.0361], ["H", "2i", 0.1676, 0.7049, 0.1151], ["H", "2i", 0.2563, 0.0681, 0.1403], ["H", "2i", 0.3503, 0.5443, 0.9458], ["H", "2i", 0.3937, 0.7922, 0.0501], ["H", "2i", 0.3862, 0.7385, 0.8458], ["H", "2i", 0.3807, 0.9555, 0.4595], ["H", "2i", 0.5036, 0.5123, 0.2748], ["Cu", "1a", 0, 0, 0], ["C", "2i", 0.0263, 0.713, 0.8854], ["C", "2i", 0.0748, 0.6477, 0.5155], ["C", "2i", 0.1424, 0.3908, 0.4056], ["C", "2i", 0.1423, 0.7921, 0.5298], ["C", "2i", 0.2071, 0.546, 0.4233], ["C", "2i", 0.2697, 0.683, 0.9238], ["C", "2i", 0.3324, 0.8407, 0.4503], ["C", "2i", 0.4006, 0.5929, 0.3446], ["C", "2i", 0.4591, 0.7412, 0.3567], ["O", "2i", 0.13, 0.3542, 0.7777], ["O", "2i", 0.2176, 0.0911, 0.6817], ["O", "2i", 0.266, 0.2963, 0.3304], ["O", "2i", 0.4043, 0.0928, 0.8645], ["S", "2i", 0.3026, 0.1942, 0.7494]], "relaxed_in": "r²SCAN+rVV10", "starting_structure": "a measured one from the Crystallography Open Database"}, "values": {"gap_slope_with_pressure_meV_per_GPa": -128, "gap_slope_with_log_volume_eV": 2.32, "least_direct_gap_slope_with_log_volume_eV": 1.55, "log_moment_slope_with_log_volume": null, "hydrostatic_bulk_modulus_GPa": 18.1}, "ground_state": {"method": "r²SCAN+rVV10", "program": "dft", "energy_above_hull_meV_per_atom": 191, "band_gap_eV": 1.01, "magnetic_order": "ferromagnetic", "kind_of_order_is_decided_in_this_method": false}, "notes_on_the_results": {"notes": ["With 2% less and more volume (steps of 0.02 in ln V), and the shape and atoms relaxed, in the same magnetic order, the pressure changes by +0.40 and −0.33 GPa, which is a bulk modulus of 18.1 GPa. Each 1% of volume changes a by 0.09%, b by 0.36% and c by 0.41%, and the angles too.", "The r²SCAN+rVV10 gap changes by −49 meV when squeezed and by +44 meV when stretched, so dE/d ln V is 2.32 eV and dE/dP is −128.1 meV per GPa.", "The least direct gap changes by −33 meV when squeezed and by +29 meV when stretched, so its dE/d ln V is 1.55 eV and its dE/dP is −85.6 meV per GPa.", "The moments are too weak for a slope, at 0.021 μB per atom. From the squeezed cell to the stretched one, the integral of the spin density's size is 0.021, 0.021 and 0.021 μB per atom.", "The remaining notes are on the crystal's structure and ground state.", "Its volume ends 6% smaller than in the measured structure from which it began. The calculation leaves out thermal and zero-point expansion.", "The magnetic order is undecided, since the lowest states are too close to rank with confidence.", "The gap depends on the order: in r²SCAN+rVV10 and on the same k-points, another state, with opposed spins and no net moment, has a gap that is 0.06 eV wider."]}, "run_times": {"this_property": ["r²SCAN+rVV10 relaxation in a fixed cell, 11 runs (55 atoms, 100 k-points, spin-polarised): from 76 s (1 step) to 5.6 min (9 steps) on 16 vCPUs (Intel Xeon), summing to 38 min.", "r²SCAN+rVV10 single point with band energies, 3 runs (55 atoms, 100 k-points, bands at 41 k-points, spin-polarised): 44 s to 1.8 min each on 16 vCPUs, summing to 3.7 min.", "Together these used 11 vCPU-hours."]}}